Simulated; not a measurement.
{"formula": "MnGaRuO6", "space_group": "P4_2nm", "property": "Bader charges", "method": {"name": "r²SCAN+U (U = 1.7 eV on Mn), with Bader's analysis of the density", "program": "our DFT code", "known_error": "In our tests on over 100 crystals, our DFT code's and VASP's mean charges of an element differed by 0.01 e in the median, and by about 0.3 e at most, in perchlorates, where our DFT code's match a calculation with all the electrons."}, "notes": ["A Bader charge is not an oxidation state: in a salt it's usually smaller, and in an alloy it also counts how the atoms share the space.", "Our own script averages the atoms' charges, and gives any maximum of the density on a bond between two like atoms of a non-metal or metalloid to those atoms.", "Electrons between the atoms, as in an electride, count as an atom's unless the density has a maximum there.", "The remaining notes are on the crystal's structure and ground state.", "r²SCAN+U can choose the wrong magnetic order, or give one to a crystal that really has none."], "caution": "The crystal's structure or ground state is in some doubt; see the notes after the results.", "structure": {"cell": {"a": 4.499, "c": 8.863}, "sites": [["Mn", "2a", 0, 0, 0], ["Ga", "2a", 0, 0, 0.3307], ["Ru", "2a", 0, 0, 0.664], ["O", "4c", 0.1902, 0.1902, 0.8351], ["O", "4c", 0.1928, 0.1928, 0.1614], ["O", "4c", 0.2003, 0.2003, 0.5001]], "relaxed_in": "r²SCAN+U (U = 1.7 eV on Mn)", "starting_structure": "a calculated one from the Alexandria database"}, "values": {"mean_charges_e": {"Mn": 2.06, "Ga": 2.06, "Ru": 2.2, "O": -1.05}, "mean_basin_volumes_Å3": {"Mn": 6.7, "Ga": 6.8, "Ru": 9.7, "O": 11.1}}, "ground_state": {"method": "r²SCAN+U", "program": "our DFT code", "energy_above_hull_meV_per_atom": 9, "magnetic_order": "ferrimagnetic"}, "notes_on_the_results": {"notes": ["The remaining notes are on the crystal's structure and ground state.", "The crystal comes out as a metal with its U, which suits insulators: a U favours moments, and an order of charges or orbitals that would open a gap can be missed.", "The ground state leaves out spin–orbit coupling, which is strong on Ru, and can change or remove the moments, and with them the order and any gap."]}, "run_times": {"this_property": ["Our DFT code, r²SCAN+U single point with Bader charges (18 atoms, 486 k-points, spin-polarised): 68 s on 16 vCPUs (AMD EPYC)."]}}